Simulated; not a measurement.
{"formula": "BaGa4Se7", "space_group": "Pc", "property": "the band gap in LAK, TASK, mTASK or HLE17, semilocal stand-ins for a hybrid", "method": {"name": "a meta-GGA made for gaps, starting from the crystal as relaxed in r²SCAN+rVV10", "program": "VASP 6.6.1", "settings": {"functional": "HLE17"}, "run_in": "HLE17", "in_general": "Each meta-GGA is self-consistent on the ground state's structure and magnetic order, without spin–orbit coupling. Against measured gaps, our mean signed errors for s–p semiconductors and for insulators over 4.5 eV were: TASK +0.1 and −0.5 eV, mTASK +0.4 and +0.5, LAK −0.2 and −2.4, HLE17 −0.3 and −1.7, and r²SCAN −0.6 and −2.5. All were low for oxides with empty d shells, and TASK averaged −0.7 in oxides and fluorides. VASP gives the levels, and our own scripts find the band edges. Any check in GPAW calls Libxc through a wrapper of our own for LAK and HLE17, and makes some of its PAW files afresh.", "caveats": ["HLE17's authors scaled its exchange and correlation empirically, partly to match semiconductors' measured band gaps, and this crystal may have been among those used."]}, "structure": {"cell": {"a": 7.648, "b": 6.523, "c": 14.711, "beta": 121.09}, "sites": [["Ba", "2a", 0, 0.1457, 0], ["Ga", "2a", 0.0737, 0.3431, 0.3194], ["Ga", "2a", 0.3287, 0.1359, 0.8219], ["Ga", "2a", 0.558, 0.3351, 0.3059], ["Ga", "2a", 0.5669, 0.4896, 0.0471], ["Se", "2a", 0.2387, 0.3928, 0.5048], ["Se", "2a", 0.2366, 0.481, 0.7373], ["Se", "2a", 0.4673, 0.0097, 0.2231], ["Se", "2a", 0.5622, 0.1339, 0.0082], ["Se", "2a", 0.7492, 0.4696, 0.7429], ["Se", "2a", 0.7826, 0.3514, 0.4929], ["Se", "2a", 0.9968, 0.0041, 0.7672]], "relaxed_in": "r²SCAN+rVV10", "starting_structure": "a measured one from the Crystallography Open Database"}, "values": {"band_gap_in_HLE17_in_eV": 2.15, "excess_of_the_least_direct_gap_over_the_band_gap_in_HLE17_in_eV": 0}, "notes_on_the_results": {"notes": ["Band gap in HLE17, by VASP, on the structure that r²SCAN+rVV10 gave: 2.15 eV, direct, at Γ.", "Band gap in r²SCAN+rVV10 itself, by our DFT code in the ground state: 2.12 eV, direct, at Γ."]}, "run_times": {"this_calculation": ["VASP, HLE17 ground state and band-edge search (24 atoms, 18 k-points): 19 min on 16 vCPUs (AMD EPYC)."]}}